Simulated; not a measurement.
{"formula": "InAl2N3", "space_group": "Cmc2_1", "property": "core-level binding energy in X-ray photoemission", "of": {"line": "Al 2p3/2"}, "method": {"name": "HSE06 without the valence electrons' spin–orbit coupling, with a core electron taken out of one atom in a supercell of 72 atoms, and the valence electrons relaxed (ΔSCF)", "program": "dft", "known_error": "In our tests without moments, this calculation in HSE06 missed 25 measured lines of B to Ti by 0.45 eV on average, mostly on the low side."}, "notes": ["The hole leaves the supercell charged. The DFT code adds 0.43 eV for its periodic images, with the electrons' permittivity of 5.0 to 5.2 that it gives in r²SCAN.", "Counted from the valence band's top, an energy tells as much of that top as of the atom's charge, and a spectrum that is counted from the Fermi level would lie higher.", "The energies are the calculation's own, with no measured line to set their scale. In the supercell, the DFT code's search for a lower state of the electrons was off. Satellites, vibrations and surfaces are left out.", "The remaining notes are on the crystal's structure and ground state.", "The gap in r²SCAN is typically 20 to 30% too narrow, by our tests."], "values": {"binding_energy_from_the_valence_band_top_eV": 70.68, "counted_from": "the valence band's top"}, "structure": {"cell": {"a": 9.76, "b": 5.612, "c": 5.199}, "sites": [["In", "4a", 0, 0.178, 0], ["Al", "8b", 0.1717, 0.3368, 0.4945], ["N", "4a", 0, 0.2014, 0.5799], ["N", "8b", 0.185, 0.3514, 0.13]], "relaxed_in": "r²SCAN", "starting_structure": "a calculated one from the Materials Project"}, "ground_state": {"method": "r²SCAN", "program": "dft", "energy_above_hull_meV_per_atom": 8, "magnetic_order": "none"}, "notes_on_the_results": {"notes": ["The same calculation in plain r²SCAN gives 72.79 eV. Part of that difference is the core's own, and alike in all of the element's crystals."]}, "run_times": {"this_property": ["HSE06 single point (12 atoms, 54 k-points): 9 s on 16 vCPUs (AMD EPYC).", "r²SCAN DFPT permittivity and Born charges with their ground state (12 atoms, 120 k-points, further k-points of its own for the field's response): 9 s on 16 vCPUs (AMD EPYC).", "pydefect, image-charge correction: 2 s on 4 vCPUs (Intel Xeon).", "HSE06 ΔSCF core-level binding energy from a ground state and a spin-polarised core-hole run (72 atoms, 9 k-points): 15 min on 32 vCPUs (Intel Xeon).", "r²SCAN single point (12 atoms, 54 k-points): 4 s on 4 vCPUs (AMD EPYC).", "r²SCAN ΔSCF core-level binding energy from a ground state and a spin-polarised core-hole run (72 atoms, 9 k-points): 72 s on 16 vCPUs (AMD EPYC).", "Together these used 8.5 vCPU-hours."]}}